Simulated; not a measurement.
{"formula": "Sr2ScAlO5", "space_group": "Ima2", "property": "dielectric response", "method": {"name": "r²SCAN perturbation theory, at 0 K", "program": "dft", "known_error": "In our tests against measurements, in r²SCAN, electronic permittivities under 5, in transition metals' compounds, were typically 10% off (4 crystals), and static ones under 20 were 4% off (85, mostly measured at room temperature)."}, "notes": ["The indices and the reflectance, at normal incidence, hold well below the gap and above the vibrations, and the polarisability is by Clausius and Mossotti's relation. A single permittivity is a mean over directions, and the single index and the reflectance follow from the mean electronic permittivity. The principal indices are listed lowest first, and the birefringence is their spread.", "Tensors have x along a and y in the plane of a and b, and a Born tensor is that of the atom at its site's listed position, with a row for each direction of the field. An element's sites are numbered in the structure's order.", "The listed frequencies are harmonic, at Γ and transverse, with each degenerate set given once. Stability away from Γ wasn't calculated.", "The static permittivity is for a cell that keeps its shape, so it leaves out any part from a piezoelectric strain.", "The remaining notes are on the crystal's structure and ground state.", "The gap in r²SCAN is typically 20 to 30% too narrow, by our tests."], "values": {"static_permittivity": 16.4, "electronic_permittivity": 3.5, "ionic_permittivity": 12.9, "refractive_index": 1.87, "principal_refractive_indices": [1.823, 1.886, 1.905], "birefringence": 0.082, "reflectance_below_the_gap": 0.092, "electronic_polarisability_Å3_per_formula_unit": 13.4, "static_permittivity_tensor": [[12.4, 0, 0], [0, 14.1, 0], [0, 0, 22.8]], "electronic_permittivity_tensor": [[3.32, 0, 0], [0, 3.63, 0], [0, 0, 3.56]], "born_charges_e": [{"site": "Sr", "mean": 2.43, "tensor": [[2.23, -0.04, -0.05], [-0.05, 2.6, 0.03], [-0.04, 0.03, 2.46]]}, {"site": "Sc", "mean": 3.95, "tensor": [[3.12, 0.11, 0], [-0.13, 4.51, 0], [0, 0, 4.23]]}, {"site": "Al", "mean": 2.58, "tensor": [[3.02, 0, 0], [0, 2.27, -0.01], [0, -0.05, 2.44]]}, {"site": "O1", "mean": -2.05, "tensor": [[-1.95, 0, 0], [0, -1.89, -0.42], [0, -0.45, -2.3]]}, {"site": "O2", "mean": -2.54, "tensor": [[-1.67, 0, 0], [0, -3.07, -0.76], [0, -0.79, -2.88]]}, {"site": "O3", "mean": -2.13, "tensor": [[-2.65, 0.23, -0.03], [0.24, -1.98, 0.01], [-0.06, 0.02, -1.76]]}], "infrared_active_frequencies_cm-1": [73, 87, 106, 114, 129, 135, 146, 171, 174, 191, 198, 199, 208, 216, 220, 231, 235, 274, 280, 303, 311, 320, 349, 355, 357, 401, 413, 436, 488, 488, 519, 532, 545, 549, 707, 754, 769, 798, 811], "permittivity_that_each_adds": [0.06, 0.66, 0.06, 3.67, 0.05, 0.16, 0.01, 0.05, 0.8, 1.21, 0.09, 0.08, 0.01, 0.41, 0.07, 0.8, 0.27, 0.42, 0.0, 0.68, 1.11, 0.0, 0.12, 0.55, 0.15, 0.31, 0.0, 0.1, 0.0, 0.0, 0.33, 0.0, 0.34, 0.0, 0.08, 0.09, 0.01, 0.17, 0.03], "other_optical_frequencies_cm-1": [95, 122, 146, 187, 252, 265, 350, 372, 428, 453, 705, 811], "highest_polar_longitudinal_frequency_cm-1": 874}, "structure": {"cell": {"a": 14.793, "b": 5.899, "c": 5.667}, "sites": [["Sr", "8c", 0.1147, 0.0177, 0], ["Sc", "4a", 0, 0, 0.4964], ["Al", "4b", 0.25, 0.5741, 0.0169], ["O", "4b", 0.25, 0.6981, 0.3066], ["O", "8c", 0.0132, 0.7478, 0.248], ["O", "8c", 0.1475, 0.0692, 0.4848]], "relaxed_in": "r²SCAN", "starting_structure": "a guess, made by putting other elements into another crystal's structure, and relaxing or resizing it with learned potentials"}, "ground_state": {"method": "r²SCAN", "program": "dft", "energy_above_hull_meV_per_atom": 0, "magnetic_order": "none"}, "notes_on_the_results": {"notes": ["Of the 12.9 that the ions add to the mean permittivity, 3.67 comes from the vibration at 114 cm⁻¹ (kinetic energy 58% O and 32% Sr), 1.21 from that at 191 cm⁻¹ (38% O, 35% Sr and 19% Sc) and 1.11 from that at 311 cm⁻¹ (57% O and 41% Sc). The lowest vibration that adds 0.1 or more is at 87 cm⁻¹ (46% O, 43% Sr and 11% Al), and adds 0.66. The polar vibrations' mean frequency, weighted by what each adds and taken over inverse squares, is 157 cm⁻¹.", "The lowest optical vibration's kinetic energy is 77% Sr and 22% O, and the highest one's 91% O."]}, "run_times": {"this_property": ["r²SCAN DFPT Γ-point phonons, permittivity and Born charges with their ground state (18 atoms, 32 k-points, further k-points of its own for the field's response): 33 s on 16 vCPUs (AMD EPYC)."]}}